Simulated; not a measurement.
{"formula": "Ca2Bi4Ti5O18", "space_group": "Aea2", "property": "electric field gradients and quadrupole couplings", "method": {"name": "r²SCAN", "program": "dft", "known_error": "In our tests on 74 crystals, 83 quadrupole couplings of various elements lay typically 10% from the measured ones, and within 25% four times in five, though small ones can be far off."}, "notes": ["The gradients are for atoms at rest. Vzz is the tensor's principal value of largest size. A coupling is the size of eQVzz/h, for the isotope's tabulated quadrupole moment Q (Stone, IAEA, INDC(NDS)-0833, 2021, and for Bi arXiv:2503.19488). A site's number counts its element's sites in the structure's order. The gradients are calculated with harder PAW data than usual, which can change the gradients at elements other than Bi by about a tenth.", "Spin–orbit coupling is left out, which can move the gradients at and beside Bi. In our tests it moved some heavy elements' by next to nothing, and Bi's in Bi₂Se₃ by over half.", "The remaining notes are on the crystal's structure and ground state.", "With spin–orbit coupling a gap in r²SCAN is usually too narrow, so it needn't be nearer the real one than the gap without."], "caution": "Some of these results are doubtful; see the notes after them.", "structure": {"cell": {"a": 5.425, "b": 48.418, "c": 5.462}, "sites": [["Ca", "8b", 0.0095, 0.0397, 0], ["Bi", "8b", 0.0057, 0.1246, 0.0318], ["Bi", "8b", 0.0225, 0.2763, 0.5539], ["Ti", "4a", 0, 0, 0.4841], ["Ti", "8b", 0.0011, 0.3334, 0.9841], ["Ti", "8b", 0.0055, 0.4221, 0.9835], ["O", "8b", 0.0637, 0.1181, 0.4372], ["O", "8b", 0.0564, 0.2976, 0.9746], ["O", "8b", 0.0813, 0.4608, 0.9418], ["O", "8b", 0.2044, 0.4163, 0.6589], ["O", "8b", 0.2134, 0.0717, 0.735], ["O", "8b", 0.2179, 0.1629, 0.1855], ["O", "8b", 0.2455, 0.007, 0.7143], ["O", "8b", 0.2394, 0.25, 0.2769], ["O", "8b", 0.2361, 0.3453, 0.2291]], "relaxed_in": "r²SCAN", "starting_structure": "a calculated one from the Materials Project"}, "values": {"sites": {"Ca": {"Vzz_1e21_V_per_m2": 1.77, "asymmetry": 0.63, "isotope": "43Ca", "quadrupole_coupling_size_MHz": 1.74, "highest_NQR_line_MHz": 0.358}, "Bi1": {"Vzz_1e21_V_per_m2": -24.1, "asymmetry": 0.31, "Vzz_axis": "at 23° to its shortest bond (to O)", "isotope": "209Bi", "quadrupole_coupling_size_MHz": 246, "highest_NQR_line_MHz": 40.7}, "Bi2": {"Vzz_1e21_V_per_m2": -41.4, "asymmetry": 0.42, "Vzz_axis": "at 19° to its shortest bond (to O)", "isotope": "209Bi", "quadrupole_coupling_size_MHz": 422, "highest_NQR_line_MHz": 69.4}, "Ti1": {"Vzz_1e21_V_per_m2": -1.02, "asymmetry": 0.51, "isotope": "49Ti", "quadrupole_coupling_size_MHz": 6.11, "highest_NQR_line_MHz": 1.27}, "Ti2": {"Vzz_1e21_V_per_m2": 2.35, "asymmetry": 0.54, "isotope": "49Ti", "quadrupole_coupling_size_MHz": 14.0, "highest_NQR_line_MHz": 2.91}, "Ti3": {"Vzz_1e21_V_per_m2": 1.86, "asymmetry": 0.61, "isotope": "49Ti", "quadrupole_coupling_size_MHz": 11.1, "highest_NQR_line_MHz": 2.29}, "O1": {"Vzz_1e21_V_per_m2": 3.16, "asymmetry": 0.29, "isotope": "17O", "quadrupole_coupling_size_MHz": 1.95, "highest_NQR_line_MHz": 0.577}, "O2": {"Vzz_1e21_V_per_m2": -2.4, "asymmetry": 0.54, "isotope": "17O", "quadrupole_coupling_size_MHz": 1.48, "highest_NQR_line_MHz": 0.424}, "O3": {"Vzz_1e21_V_per_m2": 2.24, "asymmetry": 0.57, "isotope": "17O", "quadrupole_coupling_size_MHz": 1.39, "highest_NQR_line_MHz": 0.394}, "O4": {"Vzz_1e21_V_per_m2": -1.85, "asymmetry": 0.39, "isotope": "17O", "quadrupole_coupling_size_MHz": 1.15, "highest_NQR_line_MHz": 0.335}, "O5": {"Vzz_1e21_V_per_m2": 1.18, "asymmetry": 0.36, "isotope": "17O", "quadrupole_coupling_size_MHz": 0.73, "highest_NQR_line_MHz": 0.214}, "O6": {"Vzz_1e21_V_per_m2": -2.88, "asymmetry": 0.1, "isotope": "17O", "quadrupole_coupling_size_MHz": 1.78, "highest_NQR_line_MHz": 0.534}, "O7": {"Vzz_1e21_V_per_m2": -1.16, "asymmetry": 0.99, "isotope": "17O", "quadrupole_coupling_size_MHz": 0.716, "highest_NQR_line_MHz": 0.19}, "O8": {"Vzz_1e21_V_per_m2": -3.13, "asymmetry": 0.84, "isotope": "17O", "quadrupole_coupling_size_MHz": 1.94, "highest_NQR_line_MHz": 0.527}, "O9": {"Vzz_1e21_V_per_m2": -2.4, "asymmetry": 0.23, "isotope": "17O", "quadrupole_coupling_size_MHz": 1.48, "highest_NQR_line_MHz": 0.44}}}, "ground_state": {"method": "r²SCAN", "program": "dft", "energy_above_hull_meV_per_atom": 3, "magnetic_order": "none"}, "notes_on_the_results": {"notes": ["By Löwdin's projections, Bi1's p orbital along the axis of Vzz holds 0.57 electrons, and the two across it 0.51 each on average; Bi2's p orbital along the axis of Vzz holds 0.61 electrons, and the two across it 0.51 each on average. These counts move charge from anions to cations, so they compare only between sites with like neighbours, and to about 0.03 electron. In our tests an imbalance of under 0.2 electron followed the gradient poorly.", "Where the asymmetry is near 1, Vzz's sign and axis say little.", "The remaining notes are on the crystal's structure and ground state.", "The ground state's band edges weren't searched for again with spin–orbit coupling, so its gap with that may be too wide.", "Without spin–orbit coupling, a wide gap in r²SCAN of an oxide of Bi is typically within about 10% of the measured edge of absorption."]}, "run_times": {"this_property": ["r²SCAN single point with electric field gradients (58 atoms, 56 k-points, 800 eV cutoff): 2.4 min on 16 vCPUs (AMD EPYC).", "r²SCAN single point (58 atoms, 56 k-points): 2.4 min on 16 vCPUs (Intel Xeon).", "Together these used 76 vCPU-minutes."]}}